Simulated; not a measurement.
{"formula": "MgSnN2", "space_group": "I-42d", "property": "point defect", "of": {"defect": "Sn on Mg's site"}, "method": {"name": "r²SCAN supercell at one k-point, searched from several starting structures in PBEsol, relaxed in VASP, given its energies by single points in our DFT code, corrected for its size, and set against HSE06's band edges", "program": "VASP 6.6.1 for the supercells' structures, with our DFT code for their energies, our DFT code for the band edges and the permittivity, and pydefect 0.10.1 for the correction", "known_error": "This sort of defect wasn't checked systematically, but donors' levels deeper than 0.1 eV were 0.4 eV from measured ones on average, and anion vacancies' 0.6 eV; formation energies were 0.5 eV off for Schottky and Frenkel pairs, nearly all in halides, and a like calculation of neutral oxygen vacancies was 0.8 eV off. All those tests but the oxygen vacancies' had VASP's energies for the supercells, and not our DFT code's. The cells weren't relaxed again in our DFT code, which would usually change the energies only slightly."}, "notes": ["Charges from +2 to 0 were calculated, in a supercell of 64 atoms whose images lie 9.7 Å apart. There, at one mean-value k-point, away from Γ, VASP relaxed nine defect structures with PBEsol, and then, with r²SCAN, the best at each charge that the defect held. A relaxation stops, often at its first step in the second functional, once it is predicted to gain under 4 meV more in the first or 8 meV in the second, and that gain is counted. One that runs out of steps may have up to 50 meV left. The size correction (after Kumagai and Oba) uses a static permittivity of 9.3 to 10.2 by axis.", "Only the nearest neighbours are listed, so longer bonds may be left out.", "The remaining notes are on the crystal's structure and ground state.", "The gap in r²SCAN is typically 20 to 30% too narrow, by our tests."], "caution": "Some of these results are doubtful; see the notes after them.", "values": {"host_band_gap_eV": 2.18, "stable_charges": [2, 1, 0], "further_charges_may_be_stable": true, "transition_levels": [{"charges": "+2/+1", "above_valence_band_eV": 2.07, "below_conduction_band_eV": 0.11, "kind": "shallow donor"}, {"charges": "+1/0", "above_valence_band_eV": 2.15, "below_conduction_band_eV": 0.03, "kind": "shallow donor"}], "formation_energy_with_fermi_level_at_valence_band_top_eV": {"+2": -2.67, "+1": -0.6, "0": 1.55}, "formation_energy_with_fermi_level_in_mid_gap_eV": -0.49, "growth_for_these_energies": {"chemical_potentials_from_elements_at_0_K_eV": {"Sn": 0.0, "Mg": -1.35}, "in_equilibrium_with": ["elemental Sn", "solid Mg₃N₂ from the Materials Project"]}}, "structure": {"cell": {"a": 4.83, "c": 9.564}, "sites": [["Mg", "4a", 0, 0, 0], ["Sn", "4b", 0, 0, 0.5], ["N", "8d", 0.254, 0.25, 0.125]], "relaxed_in": "r²SCAN", "starting_structure": "a calculated one from the Open Quantum Materials Database"}, "ground_state": {"method": "r²SCAN", "program": "our DFT code", "energy_above_hull_meV_per_atom": 21, "magnetic_order": "none"}, "notes_on_the_results": {"notes": ["Aligned by the mean electrostatic potential, HSE06's valence-band top lies 0.54 eV below r²SCAN's, and its conduction-band bottom 0.12 eV above r²SCAN's, whose gap is 1.51 eV with the supercell's settings. These values leave out spin–orbit coupling, which hardly changes the ground state's gap. Unless it is said below, a deep level stays put while those edges move, so its depth changes by that edge's shift.", "The formation energies and levels are from single points in our DFT code with r²SCAN, at the same k-point, on the structures that VASP relaxed: the perfect cell's and the defect's at a charge of +2. The elements' energies are our DFT code's too, as the chemical potentials are. The structures, the spins, the orbitals that decide which states count and the band masses are VASP's. So are r²SCAN's own gap and band edges above.", "The level (+2/+1) is shallow: no deeper state of its electron was found by a search that began in PBEsol, and a hydrogen-like model with a calculated band mass of 0.18 free-electron masses binds it by roughly 0.11 eV. The level (+1/0) is shallow: no deeper state of its electron was found by a search that began in PBEsol, and a hydrogen-like model with a calculated band mass of 0.18 free-electron masses binds it by roughly 0.027 eV.", "At a charge of +2, it has 4 N at 2.09 Å, where Mg had 4 N at 2.10 Å.", "By these energies the crystal can't form from N₂ at 1000 K and 1 bar (−1.03 eV for N), so the growth that needs the least of that gas is taken, whether or not it is the best.", "No run was made at a negative charge, since the search stops where PBEsol shows no level of the defect's own for more electrons, so such a state isn't ruled out.", "With the Fermi level less than 1.33 eV above the valence-band top its energy is below zero, so it would form until it had pushed the Fermi level back.", "The remaining notes are on the crystal's structure and ground state.", "The crystal lies 21 meV per atom above another structure of this formula, one from the Materials Project in space group Pna2_1."]}, "run_times": {"this_property": ["Our DFT code, HSE06 single point (8 atoms, 147 k-points): 7.6 min on 16 vCPUs (AMD EPYC).", "Our DFT code, r²SCAN single point with band energies (8 atoms, 6×6×6 k-mesh, bands at 4 k-points): 8 s on 4 vCPUs (AMD EPYC).", "Our DFT code, r²SCAN DFPT Γ-point phonons, permittivity and Born charges with their ground state (8 atoms, 200 k-points, further k-points of its own for the field's response): 28 s on 16 vCPUs (AMD EPYC).", "pydefect, finite-size charge corrections, 6 runs: 2 s each on 4 vCPUs, summing to 12 s.", "Our DFT code, r²SCAN single point, 2 runs (64 atoms, 1 k-point): 44 s (charged cell) and 64 s on 4 vCPUs (Intel Xeon).", "Its runs, timed or not, include those on the perfect crystal, and any on an element, but not those behind its hull of competing phases."]}}